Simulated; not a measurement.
{"formula": "Tl2PdF6", "space_group": "P-3m1", "property": "effective masses", "method": {"name": "r²SCAN without spin–orbit coupling or phonons, as the bare bands' conductivity masses, averaged over each edge's carriers at 300 K", "program": "The DFT code and BoltzTraP2 26.3.1"}, "notes": ["A carrier's mass is the harmonic mean over directions.", "The distance to the next band is the least at one k-point, among the states within 0.1 eV of the edge.", "Coordinates of k are in the reciprocal axes of the conventional cell.", "The remaining notes are on the crystal's structure and ground state.", "In our tests on compounds of Rh, Ir, Pd, Pt or Au with oxygen or a halogen, the gap in r²SCAN was typically 30 to 50% narrower than HSE06's, which may itself be too wide."], "caution": "Some of these results are doubtful; see the notes after them.", "structure": {"cell": {"a": 5.898, "c": 4.752}, "sites": [["Tl", "2d", "1/3", "2/3", 0.3003], ["Pd", "1a", 0, 0, 0], ["F", "6i", 0.1576, 0.8424, 0.7776]], "relaxed_in": "r²SCAN", "starting_structure": "a calculated one from the Open Quantum Materials Database"}, "values": {"electron_mass_mₑ": 5.2, "electron_masses_by_direction_mₑ": {"in the ab plane": 5.1, "along c": 5.6}, "electron_density_of_states_mass_mₑ": 12, "effective_density_of_conduction_states_at_300_K_per_cm3": 1.1e+21, "conduction_bottom_at": "L", "distance_to_the_next_conduction_band_eV": 0.0, "hole_mass_mₑ": 2.1, "hole_masses_by_direction_mₑ": {"in the ab plane": 1.9, "along c": 2.5}, "hole_density_of_states_mass_mₑ": 7.0, "effective_density_of_valence_states_at_300_K_per_cm3": 4.7e+20, "valence_top_at": "near k = (0.47, 0, 0.27)", "distance_to_the_next_valence_band_eV": 0.03}, "ground_state": {"method": "r²SCAN", "program": "dft", "energy_above_hull_meV_per_atom": 15, "magnetic_order": "none"}, "notes_on_the_results": {"on_the_method": {"known_error": "We have no test on bands as narrow as its electrons', whose masses depend strongly on the functional, and whose real carriers often hop as small polarons."}}, "run_times": {"this_property": ["r²SCAN single point with band energies, 3 runs (9 atoms, 80 k-points): from 6 s (bands at 53 k-points) to 12 s (bands at 126 k-points) on 4 vCPUs, summing to 24 s.", "r²SCAN single point with band energies, 3 runs (9 atoms, 80 k-points): from 6 s to 12 s (both of those: bands at 320 k-points) on 16 vCPUs, summing to 29 s.", "BoltzTraP2, band interpolation and Boltzmann transport (9 atoms, 4 bands, 408 irreducible k-points): 7 s on 4 vCPUs (Intel Xeon).", "Together these used 9.8 vCPU-minutes."]}}